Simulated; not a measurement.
{"formula": "TaFe2Pd8", "space_group": "C2/m", "property": "orbital make-up of the electronic states", "method": {"name": "r²SCAN, with Löwdin's projections of the states", "program": "our DFT code", "known_error": "In our tests on 61 crystals, our DFT code and VASP agreed within 0.05 eV on a centre and 1 point on a share nine times in ten, but another choice of orbitals often changes a share by 10 to 60% of itself, and typically moves a centre by 0.1 eV, or by 0.3 for an early metal's d and 0.7 for a metal's p."}, "notes": ["Our DFT code projects the states on free atoms' orbitals, made orthogonal by Löwdin's method, and our own script averages over energy, so counts and shares are approximate.", "A shell's centre is the mean energy of the middle 80% of its filled states, over all its element's atoms, and its marks are the means around their 10% and 90% points. Its count includes its share of the bonds, so a formally empty shell has one too.", "Energies are from the Fermi level, and states are counted down to −12 eV, or −17 for Ta 5d. A shell may have gaps between its marks, so its centre is a mean and needn't be a level. Weight in a distant band can pull a mark far out, and the centre too.", "Densities of states are of both spins, and are converged to about 5%, except beside narrow peaks and in dips. Those at the Fermi level are averaged over about 0.1 eV, so beside a steep edge they take in its tail.", "The rest of the states lies in shells that aren't named, such as most elements' outer s, or in no orbital, as between the atoms. Most metals' empty p shells aren't projected on, so their neighbours' counts and shares take in part of that weight.", "These states are calculated without spin–orbit coupling, which would split Ta 5d.", "The remaining notes are on the crystal's structure and ground state.", "r²SCAN puts the magnetic metals Cr, Fe and Co too low in energy beside many of their compounds, so one that has been made can seem unstable, most of all where that element is among its competing phases.", "r²SCAN can give a metal moments that are too large, or that the real one lacks, and can choose the wrong order."], "structure": {"cell": {"a": 13.829, "b": 3.947, "c": 6.235, "beta": 108.06}, "sites": [["Ta", "2a", 0, 0, 0], ["Fe", "4i", 0.2796, 0, 0.3519], ["Pd", "4i", 0.1034, 0, 0.4548], ["Pd", "4i", 0.1806, 0, 0.9189], ["Pd", "4i", 0.3581, 0, 0.8076], ["Pd", "4i", 0.4575, 0, 0.2694]], "relaxed_in": "r²SCAN", "starting_structure": "a calculated one from the Alexandria database"}, "values": {"filled_shells": {"Ta 5d": {"electrons_per_atom": 3.6, "centre_eV": -3.36, "lower_mark_eV": -5.5, "upper_mark_eV": -0.5}, "Fe 3d": {"electrons_per_atom": 6.4, "centre_eV": -3.88, "lower_mark_eV": -5.5, "upper_mark_eV": -1.1}, "Pd 4d": {"electrons_per_atom": 9.3, "centre_eV": -3.24, "lower_mark_eV": -5.3, "upper_mark_eV": -1.3}}, "states_at_the_fermi_level_per_eV_per_atom": 0.54, "mean_states_per_eV_per_atom_in_ranges_from_the_fermi_level": {"−1.5 to 0 eV": 0.84, "−0.3 to 0 eV": 0.55, "0 to 0.3 eV": 0.66, "0 to 1.5 eV": 0.76}, "shares_at_the_fermi_level_percent": {"Pd 4d": 34, "Fe 3d": 24, "Ta 5d": 14, "the rest": 27}, "states_at_the_fermi_level_per_eV_per_atom_of_its_element": {"Ta 5d": 0.84, "Fe 3d": 0.71, "Pd 4d": 0.25}}, "ground_state": {"method": "r²SCAN", "program": "our DFT code", "energy_above_hull_meV_per_atom": 38, "magnetic_order": "ferromagnetic"}, "notes_on_the_results": {"notes": ["Within 1.5 eV of the Fermi level the density of states, per eV and atom and averaged over about 0.1 eV, is highest (1.44) at the lower end of that range. Within 1.5 eV of the Fermi level it is lowest (0.52) at −0.35 eV."]}, "run_times": {"this_property": ["Our DFT code, r²SCAN single point with density of states (11 atoms, 486 k-points, 3,179-point k-mesh for the density of states, spin-polarised): 3.5 min on 16 vCPUs (Intel Xeon)."]}}